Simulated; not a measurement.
{"formula": "GdAtBr2", "space_group": "C2/m", "property": "band gap", "method": {"name": "HSE06, without phonons or spin–orbit coupling, but for the values that name the coupling", "program": "dft", "known_error": "We have no test against measurement on compounds of At, and in our tests on ten ionic halides to which it gave 4 to 6 eV, HSE06 was 1.1 to 2.6 eV narrower than the measured band gap."}, "notes": ["That is with the moments along c, and is only an estimate, since a magnet's band edges may be other states in the two methods.", "Coordinates of k are in the reciprocal axes of the conventional cell.", "The remaining notes are on the crystal's structure and ground state.", "Nearly all the compounds of At from which the hull is built are copies of like elements' compounds, so a missing competing phase is likelier than usual.", "Spin–orbit coupling, left out unless a result names it, is strong in At. In our r²SCAN tests it raised four astatides' formation energies by 0.2 eV per At atom, lowered KAtF₄'s by as much, and narrowed the astatides' gaps by up to 0.9 eV.", "r²SCAN+rVV10 can choose the wrong magnetic order, or give one to a crystal that really has none."], "values": {"band_gap_eV": 3.76, "gap_type": "indirect", "valence_top_at": "Γ", "conduction_bottom_at": "zone-boundary point k = (0, 1, 0)", "least_direct_gap_eV": 4.05, "least_direct_gap_at": "zone-boundary point k = (0, 1, 0)", "band_gap_with_spin_orbit_eV": 3.0}, "structure": {"cell": {"a": 7.117, "b": 13.249, "c": 6.873, "beta": 104.04}, "sites": [["Gd", "4g", 0, 0.168, 0], ["At", "4i", 0.2332, 0, 0.2794], ["Br", "8j", 0.2685, 0.1831, 0.7593]], "relaxed_in": "r²SCAN+rVV10", "starting_structure": "a guess, made by putting other elements into another crystal's structure, with its cell estimated from like compounds, by learned potentials and a fit to DFT's volumes"}, "ground_state": {"method": "r²SCAN+rVV10", "program": "dft", "energy_above_hull_meV_per_atom": 23, "band_gap_eV": 2.69, "band_gap_with_spin_orbit_eV": 1.93, "magnetic_order": "antiferromagnetic"}, "notes_on_the_results": {"notes": ["The gap with spin–orbit coupling is HSE06's, less the 0.76 eV that the coupling takes from the gap in r²SCAN+rVV10 on this structure."]}, "run_times": {"this_property": ["HSE06 single point with band energies (8 atoms, 3×3×3 k-mesh, bands at 7 k-points, spin-polarised): 2.0 min on 16 vCPUs (Intel Xeon)."]}}